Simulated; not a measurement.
{"formula": "Mn2TeSe2", "space_group": "Immm", "property": "magnetic moments under pressure", "method": {"name": "r²SCAN, from cells of slightly less and more volume with the shape and atoms relaxed, at 0 K", "program": "dft", "known_error": "In our tests of r²SCAN on three strongly magnetic metals, the net moment's fall with pressure was within 12% of the measured one in two of them, but three times too small in YFe₂, and in 29 crystals whose d ln m/d ln V was 1 or more, another meta-GGA found no magnetic order in half, and typically differed by a factor of two in the rest."}, "notes": ["r²SCAN can give V, Cr or Mn moments that are too large, or that the real metal lacks, and may then make it far too soft. In one test, on ten metals in which a third or more of the atoms were of those elements and had at least 1 μB, three bulk moduli were 24 to 43% below the measured ones, and the rest within 18%.", "The values leave out spin–orbit coupling.", "The remaining notes are on the crystal's structure and ground state.", "Without a U, r²SCAN can turn an insulating sulfide or selenide with moments into a metal, as r²SCAN did GaV₄S₈ in our tests, though most such metals had no gap in HSE06 either.", "r²SCAN can give a metal moments that are too large, or that the real one lacks, and can choose the wrong order.", "r²SCAN's large moments on Mn made several metals' volumes over 5% too large in our tests."], "values": {"log_moment_slope_with_log_volume": 0.34, "hydrostatic_bulk_modulus_GPa": 39.7}, "structure": {"cell": {"a": 3.798, "b": 5.217, "c": 11.921}, "sites": [["Mn", "4i", 0, 0, 0.1719], ["Te", "2b", 0, 0.5, 0.5], ["Se", "4j", 0.5, 0, 0.3154]], "relaxed_in": "r²SCAN", "starting_structure": "a calculated one from the Alexandria database"}, "ground_state": {"method": "r²SCAN", "program": "dft", "energy_above_hull_meV_per_atom": 137, "magnetic_order": "ferromagnetic"}, "notes_on_the_results": {"notes": ["With 2% less and more volume (steps of 0.02 in ln V), and the shape and atoms relaxed, in the same magnetic order, the pressure changes by +0.83 and −0.76 GPa, which is a bulk modulus of 39.7 GPa. Each 1% of volume changes a by 0.25%, b by 0.15% and c by 0.60%.", "The integral of the spin density's size, which is 1.83 μB per atom, changes by −0.67% when squeezed and by +0.68% when stretched, so d ln m/d ln V is 0.34. The net moment doesn't change."]}, "run_times": {"this_property": ["r²SCAN relaxation in a fixed cell, 6 runs (5 atoms, 960 k-points, spin-polarised): from 14 s (2 steps) to 45 s (4 steps) on 16 vCPUs, summing to 2.5 min."]}}